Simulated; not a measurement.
{"formula": "Rb4CaU3S12", "space_group": "Im-3m", "property": "Bader charges", "method": {"name": "r²SCAN+rVV10, with Bader's analysis of the density", "program": "our DFT code", "known_error": "In our tests on over 100 crystals, our DFT code's and VASP's mean charges of an element differed by 0.01 e in the median, and by about 0.3 e at most, in perchlorates, where our DFT code's match a calculation with all the electrons."}, "notes": ["A Bader charge is not an oxidation state: in a salt it's usually smaller, and in an alloy it also counts how the atoms share the space.", "Our own script averages the atoms' charges, and gives any maximum of the density on a bond between two like atoms of a non-metal or metalloid to those atoms.", "The values leave out spin–orbit coupling.", "The remaining notes are on the crystal's structure and ground state.", "The ground state's two gaps alone don't show whether spin–orbit coupling has inverted the bands.", "With spin–orbit coupling a gap in r²SCAN+rVV10 is usually too narrow, unless the bands are inverted, so it needn't be nearer the real one than the gap without."], "caution": "The crystal's structure or ground state is in some doubt; see the notes after the results.", "values": {"mean_charges_e": {"Rb": 0.85, "Ca": 1.51, "U": 2.17, "S": -0.95}, "mean_basin_volumes_Å3": {"Rb": 27.9, "Ca": 12.9, "U": 17.3, "S": 31.6}}, "structure": {"cell": {"a": 10.358}, "sites": [["Rb", "8c", 0.25, 0.25, 0.25], ["Ca", "2a", 0, 0, 0], ["U", "6b", 0, 0.5, 0.5], ["S", "12d", 0.25, 0, 0.5], ["S", "12e", 0.2647, 0, 0]], "relaxed_in": "r²SCAN+rVV10", "starting_structure": "a calculated one from the Alexandria database"}, "ground_state": {"method": "r²SCAN+rVV10", "program": "our DFT code", "energy_above_hull_meV_per_atom": 62, "magnetic_order": "none"}, "notes_on_the_results": {"notes": ["The remaining notes are on the crystal's structure and ground state.", "At its size, the gap in r²SCAN+rVV10 is typically 20 to 40% too narrow, by our tests, and can be under half the real one."]}, "run_times": {"this_property": ["Our DFT code, r²SCAN+rVV10 single point with Bader charges (20 atoms, 5×5×5 k-mesh): 1.7 min on 4 vCPUs (Intel Xeon)."]}}